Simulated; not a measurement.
{"formula": "Sr2Ti6O11N2", "space_group": "Cm", "property": "orbital make-up of the electronic states", "method": {"name": "r²SCAN, with Löwdin's projections of the states", "program": "our DFT code", "known_error": "In our tests on 61 crystals, our DFT code and VASP agreed within 0.05 eV on a centre and 1 point on a share nine times in ten, but another choice of orbitals often changes a share by 10 to 60% of itself, and typically moves a centre by 0.1 eV, or by 0.3 for an early metal's d and 0.7 for a metal's p."}, "notes": ["Our DFT code projects the states on free atoms' orbitals, made orthogonal by Löwdin's method, and our own script averages over energy, so counts and shares are approximate.", "A shell's centre is the mean energy of the middle 80% of its filled states, over all its element's atoms, and its marks are the means around their 10% and 90% points. Its count includes its share of the bonds, so a formally empty shell has one too.", "What a shell has below the lowest energy that is counted, as in the 2s bands of N, O and F, is left out, so its count can be short.", "Energies are from the valence-band top, and states are counted down to −12 eV. A shell may have gaps between its marks, so its centre is a mean and needn't be a level. Weight in a distant band can pull a mark far out, and the centre too.", "The shares of the highest filled and the lowest empty state are means over any states that are degenerate with them. Those within 0.3 eV can differ, since a flatter band nearby can outweigh that state.", "The rest of the states lies in shells that aren't named, such as most elements' outer s, or in no orbital, as between the atoms. Most metals' empty p shells aren't projected on, so their neighbours' counts and shares take in part of that weight.", "The empty d shell of Sr is projected on for the shares, and not for the counts.", "The d shell of Sr is wide enough to take in part of the neighbours' states, so its weight in the filled states can be too high.", "The remaining notes are on the crystal's structure and ground state.", "The gap in r²SCAN is typically 20 to 30% too narrow, by our tests."], "structure": {"cell": {"a": 14.982, "b": 3.824, "c": 9.261, "beta": 99.4}, "sites": [["Sr", "2a", 0, 0, 0], ["Sr", "2a", 0.0927, 0, 0.5422], ["Ti", "2a", 0.3088, 0, 0.0265], ["Ti", "2a", 0.3742, 0, 0.3619], ["Ti", "2a", 0.4179, 0, 0.69], ["Ti", "2a", 0.663, 0, 0.8671], ["Ti", "2a", 0.7057, 0, 0.2225], ["Ti", "2a", 0.7765, 0, 0.5583], ["O", "2a", 0.178, 0, 0.9127], ["O", "2a", 0.2421, 0, 0.2177], ["O", "2a", 0.3761, 0, 0.8826], ["O", "2a", 0.4119, 0, 0.1729], ["O", "2a", 0.4773, 0, 0.5007], ["O", "2a", 0.5388, 0, 0.8021], ["O", "2a", 0.6045, 0, 0.0955], ["O", "2a", 0.6681, 0, 0.4005], ["O", "2a", 0.7801, 0, 0.0332], ["O", "2a", 0.8447, 0, 0.3562], ["O", "2a", 0.9062, 0, 0.6873], ["N", "2a", 0.3072, 0, 0.5422], ["N", "2a", 0.6985, 0, 0.6906]], "relaxed_in": "r²SCAN", "starting_structure": "a calculated one from the Materials Project"}, "values": {"filled_shells": {"Ti 3d": {"electrons_per_atom": 2.0, "centre_eV": -3.47, "lower_mark_eV": -5.0, "upper_mark_eV": -1.4}, "O 2p": {"electrons_per_atom": 5.0, "centre_eV": -3.07, "lower_mark_eV": -4.8, "upper_mark_eV": -1.4}, "N 2p": {"electrons_per_atom": 4.1, "centre_eV": -1.62, "lower_mark_eV": -3.9, "upper_mark_eV": -0.3}}, "shares_within_0.3_eV_of_the_valence_band_top_percent": {"N 2p": 58, "O 2p": 26, "Ti 3d": 11, "Sr 4d": 2, "the rest": 3}, "shares_within_0.3_eV_of_the_conduction_band_bottom_percent": {"Ti 3d": 91, "O 2p": 7, "N 2p": 1, "Sr 4d": 1, "the rest": 1}, "shares_of_the_highest_filled_state_percent": {"N 2p": 60, "O 2p": 25, "Ti 3d": 10, "Sr 4d": 2, "the rest": 3}, "shares_of_the_lowest_empty_state_percent": {"Ti 3d": 91, "O 2p": 8, "the rest": 1}}, "ground_state": {"method": "r²SCAN", "program": "our DFT code", "energy_above_hull_meV_per_atom": 41, "magnetic_order": "none"}, "run_times": {"this_property": ["Our DFT code, r²SCAN single point with density of states, 2 runs (21 atoms, 147 k-points, 1,350-point k-mesh for the density of states): 2.3 to 2.5 min each on 16 vCPUs (AMD EPYC).", "Of these, the runs added for the analysis of the shells (methods run: r²SCAN) used 41 vCPU-minutes.", "Of these, the runs added for the analysis of the band edges (methods run: r²SCAN) used 37 vCPU-minutes.", "A calculation may also rest on runs that weren't added for it."]}}